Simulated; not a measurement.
{"material": "amorphous La₂O₃", "defect": "O vacancy", "method": "These results are calculated by density functional theory, in the hybrid HSE06 unless a key names another functional. The film is modelled by 6 periodic cells, with no surface, which were chosen from 9 for a low energy and a wide gap. First the learned potential PET-MAD-S 1.6 quenched them from the melt at about 400 K/ps, with springs to keep hot anions from pairing. r²SCAN then aged each by keeping whichever of over 100 local disturbances lowered it, and r²SCAN+rVV10 relaxed it to zero stress. Plain r²SCAN then relaxed its atoms once more. Each site is a random O atom of a cell. The film only relaxes about the defect, and isn't melted or annealed with it. The search can move the defect by a bond or more, and to another place at each charge. Our plane-wave PAW DFT code relaxed each charge at fixed volume and spin, first in r²SCAN (500 eV) from distorted starts and from the neighbouring charges' structures, and then in HSE06 (450 eV) from the best of those, at Γ. Spin–orbit coupling and zero-point motion are left out. Charged cells have Kumagai and Oba's correction, and vertical levels that of Gake et al., both in our own code, with the film's dielectric constants from perturbation theory in r²SCAN, at Γ in one to three of its cells. A carrier that is trapped away from the defect gets a point charge of its own, even in a neutral cell. Where such a neutral has one pair and no spin, the defect's point charge is shifted by the dipole of the ions' moves. With a distant carrier the correction is rough, and can be off by more than the error stated below.", "known_error": "In our tests, mostly on vacancies, H and main-group guests in oxides and nitrides, a site's thermodynamic level in HSE06 moved by 0.05 eV in VASP at the same structures (root mean square), by 0.2 in a cell four times as large, and by 0.2 with 60% more starts, which moved a mean of six sites by 0.1. Most hardly moved, and a few by 1 eV or more. Those starts moved HSE06's vertical levels by 0.4 eV, and formation energies in both HSE06 and r²SCAN by 0.2, apart from two sites in Si₃N₄. Where we compared them, HSE06's gaps of such cells lay from about 1.5 eV under measured ones (SiO₂ and AlN) to about 1 over (Nb₂O₅), so whether a level near an edge is in a real film's gap isn't settled.", "check_against_measurements": "In HSE06, eleven vertical levels in amorphous oxides were 0.9 eV from measured absorption, photoemission and detrapping energies (root mean square), which misses our bar of 0.6, though an absorption also has the attraction that these leave out. The error in a change was 1.2 eV, against 2.1 for predicting none. HSE06's thermodynamic levels in two silicate glasses failed against redox potentials in melts: under 80% of pairs were in order, and changes were worse than predicting none. A melt compensates each charge and these cells don't, and the errors follow the defect's charge, by about 1 eV for each unit.", "definitions": "A level is the Fermi level at which two relaxed charges are equal in energy, whatever barrier lies between them. A vertical level keeps the atoms of its first charge, and has no attraction between electron and hole. Each method's edges are its own highest filled and lowest empty levels of the same cell with nothing added. They can be tail states, and they and the film's own traps can lie on the miscoordinated atoms that a fast quench leaves. U is the level at which a charge gains an electron less that at which it loses one. It is given only at sites where every carrier is on or beside the defect, so its mean needn't be the difference of the mean levels. A carrier counts as spread if under about half of it lies in a sphere of 15 atoms' volume. So small a cell can't hold a shallow, hydrogen-like state. A state with no unpaired electron is spin-restricted. Some vertical levels' final states were also tried with two unpaired electrons, of parallel or opposed spins, and the lowest that is on or beside the defect counts. Each method has its own state of each charge, which is the lowest that it found before any correction, except that one with a spread carrier has to be 0.7 eV lower to count, and one with a carrier trapped elsewhere 0.5 eV. Charges that weren't tried can be lower, as the film itself can trap further carriers. A bond is any contact within 0.45 Å of the covalent radii's sum that no third atom bridges at over 80°. But two cations, or two anions, that have two N or O neighbours in common count as bonded only if they share a filled orbital near the gap. Formation energies have the Fermi level at the method's own valence edge, and exchange atoms with O₂ molecules. They leave out what the glass itself gained, where undoing the defect shows a gain. That as first relaxed is of the vacancy where it was made, with no search. An atom's spin or share is that in its Voronoi cell. Where a state lists contacts between the film's cations, two that have an N or O neighbour in common appear only if they share a filled orbital near the gap. A real bond can be missing from that list.", "charges_tried": ["+2", "+1", "0", "−1", "−2"], "site": "5 of 12", "place_angstrom": [3.43, 11.86, 10.85], "bonds_of_the_O_that_was_there_in_r2scan": "La at 2.38, La at 2.53, La at 2.55, La at 2.59, La at 2.69 Å", "the_host_cells_atoms_by_number_of_bonds_in_r2scan": {"La": {"5": 8, "6": 17, "7": 15, "8": 2}, "O": {"3": 3, "4": 47, "5": 12, "6": 1}}, "structure_before_relaxing_made_from_the_r2scan_host": {"lattice_angstrom": [[12.421, 0.421, 0.186], [0.425, 12.312, 0.241], [0.185, 0.238, 12.143]], "positions_angstrom": {"La1": [4.16, 7.69, 5.84], "La2": [9.65, 11.9, 9.86], "La3": [10.95, 7.91, 4.19], "La4": [7.41, 8.99, 4.88], "La5": [1.46, 9.87, 4.12], "La6": [0.98, 8.54, 7.6], "La7": [1.62, 6.64, 2.17], "La8": [3.49, 9.17, 10.96], "La9": [10.35, 8.55, 9.67], "La10": [2.48, 11.75, 0.96], "La11": [3.89, 10.97, 7.68], "La12": [0.43, 1.17, 6.45], "La13": [2.88, 1.97, 9.9], "La14": [11.09, 0.85, 3.43], "La15": [5.96, 11.67, 10.76], "La16": [8.38, 11.49, 2.75], "La17": [4.83, 6.02, 12.04], "La18": [8.47, 5.75, 6.68], "La19": [6.52, 2.39, 9.13], "La20": [6.88, 8.6, 8.55], "La21": [10.77, 6.17, 0.32], "La22": [4.8, 8.68, 2.32], "La23": [4.47, 5.54, 8.35], "La24": [11.04, 4.44, 4.1], "La25": [4.81, 12.5, 3.65], "La26": [1.34, 4.95, 6.2], "La27": [11.62, 10.38, 1.04], "La28": [1.58, 5.58, 10.2], "La29": [1.01, 11.6, 9.94], "La30": [7.2, 2.44, 3.92], "La31": [7.65, 8.65, 12.23], "La32": [7.83, 6.08, 2.73], "La33": [10.48, 10.85, 6.29], "La34": [9.29, 2.31, 6.63], "La35": [1.57, 3.12, 1.08], "La36": [8.09, 5.39, 10.48], "La37": [11.13, 4.41, 8.86], "La38": [4.08, 2.4, 6.28], "La39": [5.24, 2.47, 0.69], "La40": [7.07, 12.0, 6.69], "La41": [11.02, 2.14, 12.18], "La42": [4.62, 4.96, 3.65], "O43": [3.0, 7.71, 3.79], "O44": [6.21, 4.19, 10.94], "O45": [0.93, 1.55, 11.61], "O46": [8.65, 6.51, 12.48], "O47": [6.22, 6.57, 7.38], "O48": [10.91, 5.13, 6.61], "O49": [0.17, 11.58, 5.33], "O50": [8.94, 6.93, 8.77], "O51": [10.26, 6.12, 2.58], "O52": [5.58, 9.43, 6.55], "O53": [8.47, 3.92, 8.38], "O54": [4.4, 3.28, 8.46], "O55": [2.92, 3.92, 11.28], "O56": [3.86, 4.99, 5.91], "O57": [12.84, 6.0, 4.26], "O58": [6.54, 7.21, 10.6], "O59": [2.16, 9.82, 9.03], "O60": [6.74, 2.1, 6.32], "O61": [6.37, 0.97, 2.03], "O62": [1.81, 2.81, 5.64], "O63": [5.86, 7.16, 4.21], "O64": [1.36, 10.24, 11.85], "O65": [5.23, 9.75, 0.22], "O66": [5.13, 9.86, 9.39], "O67": [8.86, 0.67, 4.42], "O68": [4.46, 12.48, 5.9], "O69": [12.52, 8.84, 2.68], "O70": [11.47, 10.37, 8.65], "O71": [0.65, 5.27, 0.39], "O72": [5.96, 6.87, 1.39], "O73": [3.56, 6.82, 10.21], "O74": [2.58, 9.47, 6.21], "O75": [9.76, 10.01, 4.17], "O76": [1.96, 0.55, 8.1], "O77": [4.83, 2.62, 4.08], "O78": [1.05, 4.01, 8.54], "O79": [11.15, 2.11, 8.19], "O80": [6.52, 4.14, 2.39], "O81": [6.75, 11.35, 4.43], "O82": [8.04, 13.15, 10.68], "O83": [10.39, 4.28, 11.19], "O84": [0.61, 11.32, 2.32], "O85": [4.95, 1.61, 10.93], "O86": [12.11, 9.07, 5.85], "O87": [11.63, 2.87, 2.13], "O88": [8.2, 9.97, 10.22], "O89": [8.64, 4.17, 4.69], "O90": [7.45, 9.22, 2.36], "O91": [10.29, 12.47, 1.75], "O92": [10.29, 8.6, -0.15], "O93": [3.28, 4.7, 1.86], "O94": [2.38, 6.64, 7.57], "O95": [11.16, 2.42, 5.19], "O96": [3.21, 1.4, 1.52], "O97": [11.44, 12.35, 11.29], "O98": [5.79, 12.6, 8.54], "O99": [9.22, 12.53, 7.67], "O100": [3.27, 7.61, 0.82], "O101": [3.46, 10.71, 2.91], "O102": [8.82, 7.14, 4.86], "O103": [11.84, 6.82, 9.96], "O104": [8.43, 9.8, 6.94]}}, "gap_in_hse06_ev": 4.7, "gap_in_r2scan_ev": 3.69, "levels": [{"charges": "+2/+1", "above_valence_edge_in_hse06_ev": 3.63, "below_conduction_edge_in_hse06_ev": 1.07, "above_valence_edge_in_r2scan_ev": 2.81, "notes_on_hse06": ["Here a carrier lies mainly on the film's atoms beyond the defect's first neighbours at charge +1, in a trap that the film has anyway or that the defect made, or the defect has moved."]}, {"charges": "+1/0", "above_valence_edge_in_hse06_ev": 4.18, "below_conduction_edge_in_hse06_ev": 0.51, "above_valence_edge_in_r2scan_ev": 3.44, "notes_on_hse06": ["Here a carrier lies mainly on the film's atoms beyond the defect's first neighbours at charge +1 and 0, in a trap that the film has anyway or that the defect made, or the defect has moved."]}, {"charges": "0/−1", "above_valence_edge_in_hse06_ev": 4.16, "below_conduction_edge_in_hse06_ev": 0.54, "above_valence_edge_in_r2scan_ev": 3.33, "notes_on_hse06": ["Here a carrier lies mainly on the film's atoms beyond the defect's first neighbours at charge 0 and −1, in a trap that the film has anyway or that the defect made, or the defect has moved."]}, {"charges": "−1/−2", "above_valence_edge_in_hse06_ev": 4.68, "below_conduction_edge_in_hse06_ev": 0.01, "above_valence_edge_in_r2scan_ev": 3.94, "notes_on_hse06": ["Here a carrier lies mainly on the film's atoms beyond the defect's first neighbours at charge −1 and −2, in a trap that the film has anyway or that the defect made, or the defect has moved."]}, {"charges": "+1/−1", "above_valence_edge_in_hse06_ev": 4.17, "below_conduction_edge_in_hse06_ev": 0.53, "above_valence_edge_in_r2scan_ev": 3.38, "notes_on_hse06": ["Here a carrier lies mainly on the film's atoms beyond the defect's first neighbours at charge +1 and −1, in a trap that the film has anyway or that the defect made, or the defect has moved."]}], "neutral_formation_energy_as_first_relaxed_in_hse06_ev": 5.94, "neutral_formation_energy_as_first_relaxed_in_r2scan_ev": 5.96, "gained_by_the_glass_itself_in_hse06_ev": 0.14, "gained_by_the_glass_itself_in_r2scan_ev": 0.01, "states_in_hse06": [{"charge": "+2", "unpaired_electrons": 0, "lowest_of_the_charges_tried_at_fermi_levels": "below 3.63 eV", "formation_energy_in_hse06_ev": -2.85, "formation_energy_in_r2scan_ev": -1.05, "correction_included_in_hse06_ev": 0.06, "unpaired_electrons_tried_in_either_method": [0], "starts": {"HSE06": 1, "r²SCAN": 13}, "largest_force_ev_per_angstrom": 0.008, "relaxed_positions_of_atoms_that_moved_over_0.15_angstrom": {"La1": [4.12, 7.67, 5.65], "La2": [9.33, 11.87, 10.39], "La3": [10.88, 7.99, 4.06], "La8": [3.22, 9.02, 10.82], "La9": [10.32, 8.52, 9.9], "La10": [2.69, 11.8, 0.83], "La11": [3.76, 10.84, 7.51], "La12": [0.79, 1.01, 6.23], "La13": [2.62, 2.22, 9.79], "La15": [5.75, 11.55, 10.51], "La18": [8.63, 5.74, 6.76], "La19": [6.77, 2.4, 8.92], "La21": [10.85, 5.71, 0.41], "La22": [4.72, 8.71, 2.13], "La26": [1.19, 4.94, 6.29], "La27": [11.71, 10.59, 0.96], "La29": [0.58, 11.58, 9.56], "La30": [7.21, 2.39, 4.08], "La32": [7.66, 6.21, 2.93], "La34": [9.54, 2.19, 6.61], "La35": [1.76, 3.11, 1.1], "La37": [11.23, 3.96, 8.92], "La38": [4.16, 2.14, 6.47], "La39": [5.42, 1.96, 0.28], "La40": [7.27, 11.99, 6.85], "La41": [11.16, 2.16, 12.31], "La42": [4.48, 4.67, 3.77], "O43": [2.98, 7.88, 3.63], "O44": [6.37, 4.03, 11.05], "O45": [1.04, 1.69, 11.6], "O46": [9.24, 7.08, 11.7], "O47": [6.3, 6.45, 7.41], "O48": [11.08, 5.01, 6.86], "O51": [10.05, 6.08, 2.55], "O53": [8.61, 3.88, 8.44], "O54": [4.56, 3.26, 8.52], "O55": [3.07, 4.0, 11.32], "O56": [3.77, 5.25, 5.93], "O59": [2.02, 9.85, 8.88], "O62": [1.99, 2.91, 5.99], "O63": [5.82, 7.36, 4.09], "O64": [1.43, 10.58, 11.61], "O65": [4.39, 10.13, 0.07], "O66": [4.86, 9.75, 9.33], "O67": [9.08, 0.63, 4.87], "O68": [3.6, 12.51, 5.76], "O72": [6.18, 6.91, 1.24], "O73": [3.66, 6.72, 10.16], "O74": [2.49, 9.33, 6.12], "O76": [1.95, 0.44, 8.29], "O77": [4.87, 2.48, 4.32], "O78": [1.07, 3.93, 8.85], "O79": [11.47, 1.82, 8.09], "O80": [6.57, 4.27, 2.89], "O81": [6.8, 11.56, 4.6], "O82": [7.47, 13.22, 11.06], "O83": [10.37, 4.13, 11.21], "O84": [0.71, 11.49, 2.24], "O85": [4.06, 0.96, 11.14], "O86": [11.93, 9.02, 5.83], "O87": [11.63, 3.03, 2.16], "O88": [7.72, 10.1, 10.2], "O89": [8.85, 3.97, 4.97], "O90": [7.18, 9.52, 2.22], "O92": [9.84, 9.7, -0.3], "O93": [3.21, 4.78, 1.97], "O94": [2.09, 6.53, 7.77], "O95": [11.48, 2.44, 5.16], "O96": [3.35, 1.41, 1.67], "O97": [11.35, 12.57, 11.28], "O98": [5.57, 12.58, 8.31], "O99": [8.91, 12.88, 8.33], "O100": [3.27, 7.48, 0.7], "O103": [11.96, 7.14, 10.43]}}, {"charge": "+1", "unpaired_electrons": 1, "carriers": "some trapped elsewhere in the film", "lowest_of_the_charges_tried_at_fermi_levels": "above 3.63 eV and below 4.17 eV", "formation_energy_in_hse06_ev": 0.78, "formation_energy_in_r2scan_ev": 1.77, "correction_included_in_hse06_ev": 0.0, "atoms_with_most_spin": [{"atom": "La28", "spin": 0.2, "from_where_the_vacancy_was_made_angstrom": 6.3, "bonds": "O at 2.34, O at 2.35, O at 2.36, O at 2.38, O at 2.44 Å"}, {"atom": "La9", "spin": 0.16, "from_where_the_vacancy_was_made_angstrom": 6.8, "bonds": "O at 2.31, O at 2.32, O at 2.37, O at 2.58, O at 2.62 Å"}, {"atom": "La8", "spin": 0.12, "from_where_the_vacancy_was_made_angstrom": 2.8, "bonds": "O at 2.36, O at 2.41, O at 2.43, O at 2.44, O at 2.46, O at 2.49 Å"}, {"atom": "La6", "spin": 0.11, "from_where_the_vacancy_was_made_angstrom": 5.3, "bonds": "O at 2.25, O at 2.31, O at 2.31, O at 2.31, O at 2.62 Å"}], "other_minima": [{"uncorrected_energy_over_this_in_hse06_ev": 0.92, "unpaired_electrons": 1, "carriers": "on or beside the defect"}], "unpaired_electrons_tried_in_either_method": [1], "starts": {"HSE06": 5, "r²SCAN": 23}, "largest_force_ev_per_angstrom": 0.014, "relaxed_positions_of_atoms_that_moved_over_0.15_angstrom": {"La1": [4.03, 7.67, 5.63], "La2": [9.44, 11.67, 10.18], "La3": [10.9, 8.0, 4.06], "La5": [1.54, 9.96, 3.91], "La8": [3.19, 9.03, 10.74], "La9": [10.56, 8.23, 9.98], "La10": [2.73, 11.82, 0.77], "La11": [3.84, 10.9, 7.45], "La12": [0.8, 1.02, 6.19], "La13": [2.68, 2.26, 9.74], "La15": [5.81, 11.52, 10.5], "La18": [8.66, 5.73, 6.75], "La19": [6.75, 2.36, 8.87], "La21": [10.8, 5.34, 0.49], "La22": [4.72, 8.71, 2.06], "La23": [4.46, 5.54, 8.18], "La27": [11.77, 10.52, 0.87], "La28": [1.56, 5.69, 10.34], "La29": [0.64, 11.65, 9.51], "La31": [7.81, 8.65, 12.14], "La32": [7.72, 6.27, 2.84], "La34": [9.61, 2.19, 6.63], "La35": [1.8, 3.11, 1.08], "La37": [11.31, 4.13, 8.96], "La39": [5.51, 1.93, 0.23], "La40": [7.27, 12.03, 6.74], "La41": [11.17, 2.01, 12.27], "La42": [4.61, 4.8, 3.67], "O43": [2.98, 7.9, 3.57], "O44": [6.37, 3.99, 10.99], "O45": [1.06, 1.71, 11.53], "O46": [9.25, 6.89, 11.82], "O47": [6.4, 6.4, 7.43], "O48": [11.15, 5.03, 6.81], "O51": [10.1, 6.06, 2.59], "O52": [5.48, 9.28, 6.48], "O53": [8.68, 3.84, 8.39], "O54": [4.6, 3.27, 8.48], "O55": [3.08, 4.05, 11.32], "O59": [2.08, 10.0, 8.78], "O61": [6.51, 0.99, 2.08], "O62": [1.93, 2.92, 5.79], "O63": [5.8, 7.23, 4.07], "O64": [1.5, 10.68, 11.54], "O65": [4.39, 10.13, 0.05], "O66": [4.9, 9.76, 9.28], "O67": [9.03, 0.66, 4.72], "O68": [3.71, 12.6, 5.72], "O69": [12.51, 8.98, 2.6], "O72": [6.13, 6.91, 1.2], "O73": [3.66, 6.73, 10.07], "O74": [2.52, 9.44, 6.03], "O75": [9.6, 9.97, 4.22], "O77": [4.96, 2.55, 4.23], "O78": [1.24, 4.04, 8.72], "O79": [11.56, 1.86, 8.08], "O80": [6.7, 4.3, 2.78], "O82": [7.56, 13.17, 10.92], "O83": [10.23, 3.85, 11.23], "O84": [0.73, 11.53, 2.17], "O85": [4.13, 0.99, 11.09], "O86": [11.87, 8.99, 5.88], "O87": [11.54, 3.1, 2.07], "O88": [7.72, 10.04, 10.22], "O89": [8.9, 3.98, 5.0], "O90": [7.25, 9.4, 2.19], "O92": [9.94, 9.51, -0.4], "O93": [3.19, 4.81, 1.96], "O94": [2.33, 6.72, 7.39], "O95": [11.47, 2.4, 5.11], "O96": [3.41, 1.44, 1.6], "O98": [5.69, 12.58, 8.32], "O99": [9.12, 12.65, 8.08], "O100": [3.25, 7.49, 0.63], "O103": [11.65, 6.23, 10.26], "O104": [8.3, 9.88, 6.94]}}, {"charge": "0", "unpaired_electrons": 0, "carriers": "some trapped elsewhere in the film", "formation_energy_in_hse06_ev": 4.96, "formation_energy_in_r2scan_ev": 5.2, "correction_included_in_hse06_ev": 0.11, "trapped_pairs": [{"what": "a pair of electrons", "mainly_on": [{"atom": "La28", "share": 0.16, "from_where_the_vacancy_was_made_angstrom": 6.3, "bonds": "O at 2.35, O at 2.36, O at 2.37, O at 2.39, O at 2.52 Å"}, {"atom": "La9", "share": 0.16, "from_where_the_vacancy_was_made_angstrom": 6.7, "bonds": "O at 2.34, O at 2.36, O at 2.36, O at 2.62, O at 2.69 Å"}]}], "other_minima": [{"uncorrected_energy_over_this_in_hse06_ev": 0.05, "unpaired_electrons": 2}, {"uncorrected_energy_over_this_in_hse06_ev": 1.23, "unpaired_electrons": 0, "carriers": "on or beside the defect"}], "unpaired_electrons_tried_in_either_method": [0, 2], "starts": {"HSE06": 3, "r²SCAN": 33}, "largest_force_ev_per_angstrom": 0.015, "relaxed_positions_of_atoms_that_moved_over_0.15_angstrom": {"La1": [4.02, 7.69, 5.62], "La2": [9.42, 11.65, 10.19], "La5": [1.56, 9.98, 3.9], "La8": [3.13, 9.01, 10.73], "La9": [10.6, 8.22, 10.04], "La10": [2.74, 11.82, 0.77], "La11": [3.84, 10.91, 7.45], "La12": [0.81, 1.01, 6.19], "La13": [2.67, 2.28, 9.75], "La15": [5.77, 11.5, 10.49], "La17": [4.85, 5.92, 11.92], "La18": [8.66, 5.73, 6.76], "La19": [6.75, 2.34, 8.86], "La21": [10.78, 5.29, 0.52], "La22": [4.71, 8.7, 2.05], "La23": [4.45, 5.55, 8.18], "La27": [11.8, 10.47, 0.84], "La28": [1.49, 5.69, 10.4], "La29": [0.62, 11.67, 9.5], "La31": [7.79, 8.64, 12.12], "La32": [7.73, 6.29, 2.82], "La33": [10.44, 10.73, 6.4], "La34": [9.6, 2.19, 6.65], "La35": [1.82, 3.1, 1.1], "La37": [11.3, 4.11, 8.98], "La39": [5.51, 1.92, 0.22], "La40": [7.27, 12.04, 6.73], "La41": [11.17, 1.98, 12.29], "O43": [2.97, 7.9, 3.56], "O44": [6.38, 3.98, 10.98], "O45": [1.06, 1.73, 11.53], "O46": [9.21, 6.86, 11.9], "O47": [6.4, 6.4, 7.43], "O48": [11.14, 4.99, 6.82], "O49": [0.12, 11.44, 5.24], "O51": [10.1, 6.04, 2.63], "O52": [5.48, 9.28, 6.47], "O53": [8.66, 3.83, 8.39], "O54": [4.59, 3.27, 8.47], "O55": [3.12, 4.03, 11.36], "O59": [2.07, 10.04, 8.75], "O61": [6.52, 0.99, 2.08], "O62": [1.89, 2.92, 5.77], "O63": [5.8, 7.23, 4.06], "O64": [1.52, 10.72, 11.53], "O65": [4.38, 10.12, 0.05], "O66": [4.87, 9.74, 9.27], "O67": [9.0, 0.64, 4.76], "O68": [3.7, 12.61, 5.71], "O69": [12.52, 9.0, 2.65], "O70": [11.31, 10.37, 8.72], "O71": [0.63, 5.1, 0.5], "O72": [6.1, 6.9, 1.19], "O73": [3.62, 6.7, 10.06], "O74": [2.53, 9.46, 6.01], "O75": [9.59, 9.96, 4.23], "O77": [4.95, 2.57, 4.2], "O78": [1.23, 4.07, 8.7], "O79": [11.55, 1.83, 8.09], "O80": [6.72, 4.32, 2.79], "O82": [7.52, 13.16, 10.94], "O83": [10.19, 3.78, 11.26], "O84": [0.73, 11.54, 2.16], "O85": [4.11, 0.99, 11.08], "O86": [11.81, 8.93, 5.95], "O87": [11.49, 3.05, 2.11], "O88": [7.68, 10.05, 10.23], "O89": [8.9, 3.95, 5.03], "O90": [7.25, 9.36, 2.19], "O91": [10.32, 12.32, 1.82], "O92": [9.89, 9.51, -0.38], "O93": [3.18, 4.82, 1.98], "O94": [2.38, 6.76, 7.31], "O95": [11.46, 2.37, 5.12], "O96": [3.43, 1.43, 1.6], "O98": [5.68, 12.57, 8.31], "O99": [9.03, 12.72, 8.14], "O100": [3.24, 7.47, 0.62], "O103": [11.58, 6.12, 10.32], "O104": [8.29, 9.89, 6.95]}}, {"charge": "−1", "unpaired_electrons": 1, "carriers": "some trapped elsewhere in the film", "lowest_of_the_charges_tried_at_fermi_levels": "above 4.17 eV and below 4.68 eV", "formation_energy_in_hse06_ev": 9.12, "formation_energy_in_r2scan_ev": 8.53, "correction_included_in_hse06_ev": 0.21, "atoms_with_most_spin": [{"atom": "La6", "spin": 0.19, "from_where_the_vacancy_was_made_angstrom": 5.3, "bonds": "O at 2.25, O at 2.31, O at 2.33, O at 2.35, O at 2.71 Å"}, {"atom": "La30", "spin": 0.16, "from_where_the_vacancy_was_made_angstrom": 7.8, "bonds": "O at 2.28, O at 2.40, O at 2.42, O at 2.48, O at 2.58, O at 2.70 Å"}, {"atom": "O87", "spin": 0.1, "from_where_the_vacancy_was_made_angstrom": 5.9, "bonds": "La at 2.46, La at 2.47, La at 2.52, La at 2.75, La at 3.01 Å"}], "trapped_pairs": [{"what": "a pair of electrons", "mainly_on": [{"atom": "La28", "share": 0.14, "from_where_the_vacancy_was_made_angstrom": 6.4, "bonds": "O at 2.35, O at 2.35, O at 2.36, O at 2.39, O at 2.49 Å"}, {"atom": "La9", "share": 0.13, "from_where_the_vacancy_was_made_angstrom": 6.7, "bonds": "O at 2.34, O at 2.35, O at 2.38, O at 2.63, O at 2.70 Å"}, {"atom": "La27", "share": 0.1, "from_where_the_vacancy_was_made_angstrom": 4.6, "bonds": "O at 2.38, O at 2.44, O at 2.46, O at 2.46, O at 2.53, O at 2.57 Å"}]}], "unpaired_electrons_tried_in_either_method": [1], "starts": {"HSE06": 1, "r²SCAN": 33}, "largest_force_ev_per_angstrom": 0.033, "relaxed_positions_of_atoms_that_moved_over_0.15_angstrom": {"La1": [4.01, 7.68, 5.62], "La2": [9.44, 11.66, 10.22], "La5": [1.58, 9.98, 3.89], "La8": [3.14, 9.03, 10.73], "La9": [10.6, 8.22, 10.02], "La10": [2.74, 11.83, 0.76], "La11": [3.85, 10.91, 7.45], "La12": [0.82, 1.01, 6.18], "La13": [2.69, 2.3, 9.75], "La15": [5.78, 11.51, 10.48], "La17": [4.84, 5.92, 11.91], "La18": [8.7, 5.72, 6.77], "La19": [6.78, 2.33, 8.86], "La21": [10.77, 5.3, 0.5], "La22": [4.71, 8.69, 2.05], "La23": [4.45, 5.54, 8.18], "La26": [1.18, 4.98, 6.25], "La27": [11.8, 10.44, 0.85], "La28": [1.48, 5.71, 10.38], "La29": [0.63, 11.72, 9.54], "La30": [7.34, 2.48, 3.99], "La31": [7.79, 8.65, 12.12], "La32": [7.75, 6.27, 2.8], "La33": [10.44, 10.72, 6.4], "La34": [9.61, 2.19, 6.65], "La35": [1.79, 3.08, 1.1], "La37": [11.31, 4.07, 9.01], "La39": [5.54, 1.91, 0.22], "La40": [7.29, 12.06, 6.71], "La41": [11.15, 1.98, 12.39], "O43": [2.96, 7.88, 3.55], "O44": [6.37, 4.0, 10.99], "O45": [1.05, 1.69, 11.49], "O46": [9.2, 6.87, 11.89], "O47": [6.4, 6.39, 7.44], "O48": [11.15, 4.99, 6.86], "O49": [0.12, 11.42, 5.24], "O52": [5.47, 9.26, 6.49], "O53": [8.66, 3.85, 8.42], "O54": [4.61, 3.27, 8.47], "O55": [3.1, 4.07, 11.31], "O59": [2.07, 10.07, 8.76], "O62": [1.9, 2.93, 5.79], "O63": [5.79, 7.26, 4.05], "O64": [1.52, 10.71, 11.54], "O65": [4.38, 10.12, 0.04], "O66": [4.87, 9.74, 9.27], "O67": [9.03, 0.57, 4.88], "O68": [3.69, 12.61, 5.71], "O69": [12.52, 9.0, 2.68], "O70": [11.3, 10.41, 8.75], "O71": [0.62, 5.1, 0.47], "O72": [6.11, 6.89, 1.18], "O73": [3.61, 6.73, 10.05], "O74": [2.54, 9.47, 6.01], "O75": [9.57, 9.93, 4.25], "O77": [4.94, 2.56, 4.19], "O78": [1.23, 4.07, 8.72], "O79": [11.56, 1.8, 8.08], "O80": [6.66, 4.36, 2.87], "O82": [7.52, 13.17, 10.98], "O83": [10.29, 3.74, 11.22], "O84": [0.75, 11.53, 2.17], "O85": [4.12, 0.99, 11.08], "O86": [11.78, 8.9, 6.0], "O87": [11.88, 3.03, 2.13], "O88": [7.68, 10.06, 10.23], "O89": [8.92, 3.96, 5.08], "O90": [7.25, 9.37, 2.18], "O91": [10.36, 12.17, 1.85], "O92": [9.89, 9.52, -0.39], "O93": [3.17, 4.83, 1.96], "O94": [2.36, 6.76, 7.29], "O95": [11.45, 2.36, 5.12], "O96": [3.44, 1.42, 1.59], "O98": [5.68, 12.56, 8.29], "O99": [8.97, 12.8, 8.22], "O100": [3.24, 7.48, 0.62], "O101": [3.56, 10.75, 2.81], "O103": [11.56, 6.11, 10.32], "O104": [8.28, 9.9, 6.97]}}, {"charge": "−2", "unpaired_electrons": 0, "carriers": "some trapped elsewhere in the film", "lowest_of_the_charges_tried_at_fermi_levels": "above 4.68 eV", "formation_energy_in_hse06_ev": 13.81, "formation_energy_in_r2scan_ev": 12.48, "correction_included_in_hse06_ev": 0.49, "trapped_pairs": [{"what": "a pair of electrons", "mainly_on": [{"atom": "La28", "share": 0.13, "from_where_the_vacancy_was_made_angstrom": 6.4, "bonds": "O at 2.35, O at 2.36, O at 2.36, O at 2.40, O at 2.48 Å"}, {"atom": "La9", "share": 0.12, "from_where_the_vacancy_was_made_angstrom": 6.7, "bonds": "O at 2.33, O at 2.36, O at 2.37, O at 2.61, O at 2.64 Å"}]}, {"what": "a pair of electrons", "mainly_on": [{"atom": "La30", "share": 0.1, "from_where_the_vacancy_was_made_angstrom": 7.8, "bonds": "O at 2.25, O at 2.42, O at 2.44, O at 2.50, O at 2.60, O at 2.76 Å"}]}], "unpaired_electrons_tried_in_either_method": [0], "starts": {"HSE06": 1, "r²SCAN": 33}, "largest_force_ev_per_angstrom": 0.012, "relaxed_positions_of_atoms_that_moved_over_0.15_angstrom": {"La1": [4.02, 7.68, 5.65], "La2": [9.44, 11.68, 10.23], "La5": [1.58, 9.96, 3.91], "La8": [3.13, 9.03, 10.75], "La9": [10.59, 8.24, 10.03], "La10": [2.75, 11.83, 0.78], "La11": [3.85, 10.92, 7.46], "La12": [0.82, 1.01, 6.18], "La13": [2.7, 2.3, 9.77], "La15": [5.78, 11.51, 10.49], "La18": [8.71, 5.72, 6.77], "La19": [6.78, 2.33, 8.86], "La21": [10.74, 5.32, 0.5], "La22": [4.72, 8.68, 2.08], "La24": [11.06, 4.32, 3.99], "La26": [1.17, 4.99, 6.24], "La27": [11.82, 10.45, 0.86], "La28": [1.48, 5.71, 10.4], "La29": [0.64, 11.74, 9.56], "La30": [7.35, 2.5, 3.98], "La31": [7.79, 8.66, 12.14], "La32": [7.79, 6.23, 2.8], "La33": [10.46, 10.73, 6.4], "La34": [9.61, 2.18, 6.65], "La35": [1.81, 3.07, 1.11], "La37": [11.33, 4.08, 9.0], "La39": [5.57, 1.91, 0.22], "La40": [7.3, 12.06, 6.73], "La41": [11.13, 2.02, 12.42], "La42": [4.54, 4.84, 3.72], "O43": [2.96, 7.86, 3.58], "O44": [6.36, 3.99, 10.93], "O45": [1.09, 1.69, 11.51], "O46": [9.24, 6.92, 11.85], "O47": [6.36, 6.42, 7.43], "O48": [11.15, 5.04, 6.86], "O49": [0.13, 11.43, 5.24], "O52": [5.48, 9.28, 6.5], "O53": [8.65, 3.86, 8.43], "O54": [4.61, 3.26, 8.47], "O55": [3.12, 4.08, 11.31], "O59": [2.07, 10.1, 8.77], "O62": [1.9, 2.93, 5.79], "O63": [5.77, 7.29, 4.06], "O64": [1.55, 10.74, 11.55], "O65": [4.4, 10.13, 0.06], "O66": [4.88, 9.74, 9.28], "O67": [9.04, 0.54, 4.92], "O68": [3.68, 12.61, 5.72], "O69": [12.53, 8.99, 2.68], "O70": [11.29, 10.44, 8.76], "O71": [0.6, 5.1, 0.48], "O72": [6.14, 6.89, 1.2], "O73": [3.62, 6.73, 10.08], "O74": [2.54, 9.46, 6.04], "O75": [9.57, 9.92, 4.27], "O76": [2.04, 0.59, 8.23], "O77": [4.92, 2.56, 4.2], "O78": [1.24, 4.07, 8.71], "O79": [11.57, 1.79, 8.08], "O80": [6.61, 4.39, 3.0], "O82": [7.53, 13.16, 11.0], "O83": [10.38, 3.73, 11.17], "O84": [0.78, 11.5, 2.18], "O85": [4.15, 1.0, 11.08], "O86": [11.82, 8.91, 6.01], "O87": [12.01, 2.94, 2.21], "O88": [7.69, 10.06, 10.24], "O89": [8.93, 3.95, 5.1], "O90": [7.25, 9.41, 2.18], "O91": [10.39, 12.1, 1.87], "O92": [9.89, 9.53, -0.38], "O93": [3.19, 4.83, 1.94], "O94": [2.34, 6.76, 7.33], "O95": [11.44, 2.37, 5.14], "O96": [3.46, 1.42, 1.59], "O97": [11.34, 12.48, 11.29], "O98": [5.68, 12.55, 8.3], "O99": [8.96, 12.81, 8.25], "O100": [3.25, 7.48, 0.64], "O103": [11.57, 6.15, 10.29], "O104": [8.3, 9.89, 6.98]}}]}